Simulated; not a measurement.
{"formula": "NaAlGe", "space_group": "P4/nmm", "property": "relaxed structure and ground state", "method": {"name": "r²SCAN+D3", "program": "dft", "in_general": "The crystal is relaxed with density functional theory in a plane-wave PAW code, using r²SCAN+D3, with spin. That is r²SCAN, a meta-GGA functional, with the D3(BJ) correction for dispersion forces. DFT starts from a learned potential's guess (PET-MAD or PET-OMat) where that lies near the starting structure, and from the starting structure too where the guess goes far. A few collinear magnetic orders are tried wherever a moment survives, and the relaxation keeps the starting symmetry unless such an order lowers it. All this is at 0 K, for perfectly ordered crystals, without zero-point energy, spin–orbit coupling or a Hubbard U. D3 adds an attraction between pairs of atoms, whose strength goes by their elements and their numbers of neighbours. It is used with Becke–Johnson damping and without its three-body term. D4 has one, but its pair terms differ too, since they depend on charges and have other fitted numbers. In the binding between layers, chains or molecules, that difference outweighed the triples in about half of 38 crystals that we compared. For some elements the pairs' strength can change abruptly with the number of neighbours, which put steps of up to 75 meV per atom in the energies of their measured crystals as we scaled the cells. Such steps turned up with Cr, Mn, Fe, Co, Ni, Ge, Mo, Tc, Ru, Pd, In, Sn, W, Re, Tl and Pb, though seldom with some of them."}, "notes": ["The dispersion term of r²SCAN+D3 can change abruptly with an atom's number of neighbours. As we scaled measured crystals' cells, this put steps of up to 5 meV per atom in the energies of some with Ge. We didn't check this crystal or its elements' references for such a step. One could make its cell and energy wrong."], "structure": {"origin_choice": 2, "cell": {"a": 4.119, "c": 7.276}, "sites": [["Na", "2c", 0.25, 0.25, 0.3623], ["Al", "2a", 0.75, 0.25, 0], ["Ge", "2c", 0.25, 0.25, 0.7841]], "relaxed_in": "r²SCAN+D3", "starting_structure": "a measured one from the Crystallography Open Database", "before_relaxation": {"space_group": "P4/nmm", "origin_choice": 2, "cell": {"a": 4.164, "c": 7.427}, "sites": [["Na", "2c", 0.25, 0.25, 0.382], ["Al", "2a", 0.75, 0.25, 0], ["Ge", "2c", 0.25, 0.25, 0.783]]}}, "values": {"volume_Å3_per_atom": 20.57, "density_g_per_cm3": 3.3, "formation_energy_eV_per_atom": -0.266, "band_gap_eV": 0.0, "magnetic_order": "none"}, "measured": ["Measured at an unlisted temperature: a = 4.164 Å and c = 7.427 Å (Zeitschrift für Naturforschung B 34, 352, 1979; COD 7221266). The relaxed volume is 4.1% smaller. In the measured cell, the relaxed fractional coordinates put every atom within 0.15 Å of its measured place. One Na atom's 4 nearest Al in the measured crystal lie at a mean of 3.52 Å, and in the relaxed one the same atoms lie at a mean of 3.35 Å. One Na atom's 4 nearest Na in the measured crystal lie at a mean of 3.43 Å, and in the relaxed one the same atoms lie at a mean of 3.54 Å. Either the calculation or the measurement may be at fault, since published coordinates are often much less sure than the cell."], "notes_on_the_results": {"notes": ["Relaxed NaAlGe: space group P4/nmm, 6 atoms in the primitive cell, 20.57 Å³ per atom, 3.30 g/cm³", "Neighbours: Na has 5 Ge (1 at 3.07 and 4 at 3.10 Å), 4 Al at 3.35 Å and 4 Na at 3.54 Å. Al has 4 Ge at 2.59 Å, 4 Al at 2.91 Å and 4 Na at 3.35 Å. Ge has 4 Al at 2.59 Å and 5 Na (1 at 3.07 and 4 at 3.10 Å).", "DFT ends in this structure both from the starting structure and from a learned potential's guess.", "Formation energy: −0.266 eV per atom, from bcc Na (space group Im-3m), fcc Al (space group Fm-3m) and Ge (space group Fd-3m).", "Magnetism: no moments survive from a start with parallel spins.", "Band gap (r²SCAN+D3): none, as the valence and conduction bands overlap, by at least 0.18 eV. The density of states at the Fermi level, averaged over about 0.1 eV, is 0.09 per eV per atom."]}, "run_times": {"this_calculation": ["r²SCAN+D3 single point, 5 runs (6 atoms): from 7 s (294 k-points, light settings) to 10 s (294 k-points, spin-polarised, light settings) on 4 vCPUs (AMD EPYC), summing to 44 s.", "r²SCAN+D3 relaxation, 2 runs (6 atoms): 8 s (128 k-points, 5 steps) and 16 s (294 k-points, 6 steps) on 4 vCPUs (AMD EPYC).", "r²SCAN+D3 single point with band energies, 3 runs (6 atoms, 384 k-points): from 8 s (bands at 27 k-points) to 16 s (bands at 186 k-points) on 4 vCPUs (AMD EPYC), summing to 33 s.", "r²SCAN+D3 single point with band energies (6 atoms, 384 k-points, bands at 538 k-points): 13 s on 16 vCPUs (AMD EPYC).", "s-dftd3, D3 dispersion energies at several volumes (6 atoms): 1 s on 4 vCPUs (Intel Xeon).", "Together these used 10 vCPU-minutes."]}}